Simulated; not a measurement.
{"formula": "CsTl2F3", "space_group": "Pmc2_1", "property": "refractive index and optical absorption", "method": {"name": "r²SCAN+rVV10 by independent particles, moved to HSE06's gap, without excitons, local fields, phonons or spin–orbit coupling", "program": "dft", "known_error": "In our tests on 54 crystals with direct gaps over 1.2 eV, it missed the refractive index measured below the gap by 3% on average, while Abbe numbers were about a quarter too high, and absorption near the edge was often only half the measured."}, "notes": ["Local fields would lower the index and the absorption most for light polarised perpendicular to its layers. In our tests on four layered semiconductors, that index less the one within the layers was 0.2 to 0.6 too high, so a large birefringence may be half the real one, and a small one many times too small or of the wrong sign. If p, d or f levels of Tl form a band edge, spin–orbit coupling mixes them, which can brighten a weak or forbidden transition, though not one that parity forbids, and can shrink the spread between polarisations.", "The onsets share the error of HSE06's gap. In our tests on 150 semiconductors to which it gave 1 to 4 eV, HSE06 missed the measured gap by 0.3 eV on average, and was up to about 1 eV too narrow in ionic ones.", "In our tests on five halides of Tl or Pb, HSE06's gap with the coupling was 0.4 to 1.0 eV narrower than the measured one.", "Coordinates of k are in the reciprocal axes of the conventional cell.", "The remaining notes are on the crystal's structure and ground state.", "Without spin–orbit coupling, the gap in r²SCAN+rVV10 of a halide of Tl or Pb is typically about 10% too narrow.", "With spin–orbit coupling a gap in r²SCAN+rVV10 is usually too narrow, so it needn't be nearer the real one than the gap without."], "caution": "Some of these results are doubtful; see the notes after them.", "structure": {"cell": {"a": 3.666, "b": 10.257, "c": 7.396}, "sites": [["Cs", "2a", 0, 0.0251, 0], ["Tl", "2a", 0, 0.3238, 0.3196], ["Tl", "2b", 0.5, 0.3639, 0.7731], ["F", "2a", 0, 0.3284, -0.0061], ["F", "2b", 0.5, 0.168, 0.2697], ["F", "2b", 0.5, 0.1438, 0.7272]], "relaxed_in": "r²SCAN+rVV10", "starting_structure": "a calculated one from the Alexandria database"}, "values": {"refractive_index_at_long_wavelengths": 1.94, "electronic_permittivity": 3.76, "refractive_index_at_589_nm": 2.02, "refractive_index_at_589_nm_by_polarisation": {"along a": 2.07, "along b": 2.0, "along c": 1.99}, "birefringence_at_long_wavelengths": 0.063, "birefringence_at_589_nm": 0.08, "abbe_number": 15, "onset_of_direct_absorption_at_1_per_μm_eV": 4.03, "onset_above_band_gap_eV": 0.8, "onset_of_direct_absorption_at_10_per_μm_eV": 4.19, "direct_absorption_at_589_nm_per_μm": 0, "efficiency_of_an_ideal_solar_cell_0.5_μm_thick_by_direct_absorption_percent": 0.1}, "ground_state": {"method": "r²SCAN+rVV10", "program": "dft", "energy_above_hull_meV_per_atom": 35, "magnetic_order": "none"}, "notes_on_the_results": {"notes": ["Every transition is moved up by 0.51 eV, which makes the least direct gap 3.31 eV, as in HSE06. The band gap in HSE06 is 3.23 eV, and without phonons nothing is absorbed between the two.", "The transition across r²SCAN+rVV10's least direct gap, at the zone-boundary point k = (0, 0.5, 0), is weak: its Kane energy 2|p|²/m is 0.03 eV, as a mean over polarisations (0.00 along a, 0.10 along b and 0.00 along c). The first transition at that point whose mean Kane energy is 1 eV or more lies 0.75 eV higher.", "Direct absorption that is under 1 per μm, but can still matter in a thick piece, begins at the least direct gap of 3.31 eV.", "Some polarisation reaches 1 per μm at 4.00 eV, and at 4.21 eV all of them do, a spread of 0.21 eV. By axis, it is first reached at 4.15 eV along a, 4.21 eV along b and 4.00 eV along c.", "Up to 10 eV, the mean ε₂, smoothed by 0.1 eV, has peaks of 5.7 at 4.7 eV, 7.1 at 5.4 eV and 2.0 at 8.6 eV.", "Spin–orbit coupling, which is left out, narrows the least direct gap by 0.10 eV, and may move the onsets by as much.", "The remaining notes are on the crystal's structure and ground state.", "The crystal's relaxation moved far from the starting structure."]}, "run_times": {"this_property": ["HSE06 single point with band energies (12 atoms, 63 k-points, bands at 7 k-points): 17 s on 16 vCPUs (AMD EPYC).", "r²SCAN+rVV10 single point with independent-particle optics (12 atoms, 60 k-points, 30-point k-mesh for the optics, 108 bands, k·p interpolation between the k-points): 65 s on 4 vCPUs (Intel Xeon).", "r²SCAN+rVV10 single point with independent-particle optics (12 atoms, 60 k-points, 1 k-point for the optics, 24 empty bands): 38 s on 4 vCPUs (Intel Xeon).", "Together these used 11 vCPU-minutes."]}}